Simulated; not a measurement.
{"formula": "HfTi4Os", "space_group": "C2/m", "property": "optical response and colour of a metal", "method": {"name": "r²SCAN", "program": "dft", "known_error": "In our tests on 21 metals, its reflectance near 633 nm missed the measured one by 4 percentage points in the median, but by 19 to 28 in copper, TiN and AuAl₂, and in an earlier test by 38 in VN."}, "notes": ["The spectrum is that of independent particles, without local fields or spin–orbit coupling. The free electrons' damping isn't calculated, but taken as 0.1 eV. The transitions between bands are smeared by 0.1 eV, and their lifetimes, which would smooth peaks and dips, are left out.", "A reflectance is a flat surface's at normal incidence, and the colour is that of its mirror reflection in daylight. They and ε are means over polarisations. The film is free-standing and has that mean ε, and the sunlight is AM1.5G. The sphere is far smaller than the wavelength, and a value for a range is a mean over photon energy. The dip is the lowest clear local minimum from 390 to 750 nm, and its place is only rough.", "The lowest plasmon is taken as the first energy at which ε₁ rises through zero with an ε₂ under 2, or under 5 if that zero is sharp. The strongest peak of energy loss can lie far higher. Over 8 eV ε₁ often grazes zero, so the plasmon can be many eV wide, and another zero could have counted. Its energy hasn't been tested against measurement."], "structure": {"cell": {"a": 9.799, "b": 4.505, "c": 5.56, "beta": 123.23}, "sites": [["Hf", "2a", 0, 0, 0], ["Ti", "4i", 0.2952, 0, 0.6453], ["Ti", "4i", 0.3474, 0, 0.1893], ["Os", "2c", 0, 0, 0.5]], "relaxed_in": "r²SCAN", "starting_structure": "a calculated one from the Alexandria database"}, "values": {"unscreened_plasma_energy_of_free_electrons_eV": 2.71, "least_unscreened_plasma_energy_over_polarisations_eV": 2.57, "polarisation_of_plasmon_and_onset": "none, as they are those of the mean ε", "lowest_plasmon_eV": 9.5, "interband_onset_eV": null, "reflectance_percent": {"450 nm": 55, "550 nm": 53, "633 nm": 51, "650 nm": 51}, "permittivity_at_633_nm": {"ε1": 9.7, "ε2": 23}, "dip_in_reflectance": {"wavelength_nm": 690, "reflectance_percent": 50}, "interband_ε2": {"0.5 eV": 70, "0.75 eV": 48, "1 eV": 33, "1.25 eV": 27, "1.5 eV": 25, "2 eV": 24, "3 eV": 20, "5 eV": 12}, "colour_CIELAB": {"L*": 78, "a*": 0, "b*": -1, "C*": 1}, "sunlight_absorbed_by_an_opaque_piece_percent": 44, "daylight_through_a_10_nm_film_percent": 18, "width_of_hyperbolic_range_eV": 0.0, "absorption_of_a_small_sphere_in_water_um2_per_um3": {"400 to 700 nm": 10, "700 to 1350 nm": 4.9}, "mean_interband_ε2_from_800_to_2500_nm": 38}, "ground_state": {"method": "r²SCAN", "program": "dft", "energy_above_hull_meV_per_atom": 11, "magnetic_order": "none"}, "notes_on_the_results": {"notes": ["The free electrons' plasma energy is 2.71 eV (2.8 along b, 2.7 at 5° from c and 2.6 nearly perpendicular to the bc plane). The mean ε₁ first rises through zero at 1.00 eV, but with an ε₂ of 33 that is too damped to count as a plasmon. The lowest zero that is sharp, or has little loss, is the plasmon at 9.50 eV.", "The mean ε₂ of the transitions between bands is already over 1 at 0.3 eV, the lowest energy that is looked at, so no onset is given. A clear window, in which it stays under 1 just above the plasmon, is looked for only where the plasmon lies under 5 eV.", "At 633 nm, depending on the polarisation, the reflectance runs from 48 to 54%, a contrast of 7 points by the unrounded values.", "The absorption of a small sphere of it in water has no strong, clear peak between 0.5 and 5 eV, but rises to 45 μm² per μm³ by 5 eV. The sphere's plasmon needs ε₁ near −3.5 and a small ε₂.", "From 2.67 eV to 3.76 eV, ε₁ is negative for one polarisation and positive for another, and that is the widest of several such stretches. But to count as hyperbolic it has to be larger in size than ε₂ in both, and no such range is 0.05 eV wide. Within that stretch it comes nearest at 3.20 eV, where ε is −2.8 + 19i at 21° from c and 4.6 + 20i at 12° from a."]}, "run_times": {"this_property": ["r²SCAN single point with independent-particle optics (6 atoms, 576 k-points, 288-point k-mesh for the optics, 107 bands, k·p interpolation between the k-points): 3.4 min on 4 vCPUs (Intel Xeon)."]}}